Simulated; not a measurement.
{"material": "amorphous Si₇₉P₂₁ oxide", "family": "silicate glasses and oxynitrides", "design": {"base": "Si", "second": "P", "second_percent": 21, "third": null, "third_percent": 0, "fourth": null, "fourth_percent": 0, "nitrogen": 0}, "nominal_atomic_percent": {"O": 67.79, "P": 6.76, "Si": 25.44}, "method": "The learned potential PET-MAD-S 1.6 cooled 6 melts of about 99 atoms (starting temperature 4400 to 4500 K) at 96 to 99 K/ps, with its pressure corrected to DFT's, to 45% of their starting temperature, and then to 300 K in a few ps. r²SCAN+rVV10 then relaxed each glass's atoms and volume at 0 K. Springs kept the hot anions from pairing. So fast a quench leaves more disorder than a real glass has, and the composition may really crystallise or unmix. VASP then calculated the cells in r²SCAN+rVV10 at one k-point, without spin. A cell counts as relaxed if no force is over 0.15 eV/Å. A learned potential proposes how the ions follow a strain or a field, and directions in which it slides are pinned. That can leave one cell's modulus a fifth too high. The moduli are Voigt's averages, an upper bound. Neighbours are counted within 1.32 times the cation's usual distance to its three nearest anions, and their means are over the cations. The mean bond length averages each kind of bond's median. The formation energy is from the elements' crystals and molecules, whose runs had their own cutoff and k-meshes, with no correction. The electrons' responses are plain r²SCAN's. The spectrum is of independent electrons on a finer mesh, with the empty bands raised by HSE06's shift. Tauc's line is fitted where α is 30,000 to 200,000 per cm, and no gap is given where it ends well below the cells' lowest transitions. The index is at 633 nm, from ε∞ in a finite field, with that spectrum's dispersion.", "check_against_measurements": {"summary": "Against measurements on dense films and bulk glasses of oxides and oxynitrides, this method's mean error, and its root-mean-square error in a change, were: density 1% low and 5% (45 cases); Young's modulus 18% low and 21% (29 cases); index 1% high and 3% (34 cases); dielectric constant κ 3% low and 37% (76 cases); Tauc gap 13% low and 23% (31 cases, and 1 with no value). Over amorphous materials of all sorts, they were 1% high and 2% for 50 bond lengths, and 1% high and 13% for 53 coordination numbers. No formation energy or thermal conductivity was compared.", "properties": {"density": {"bar": "met", "least_change_taken_as_resolved": "12%"}, "Young's modulus": {"bar": "missed, with an error in a change of 21% (23% among films), against a bar of 11% and 64% for predicting no change", "least_change_taken_as_resolved": "26%"}, "refractive index": {"bar": "missed, with an error in a change of 4.1% among films, against a bar of 3.5% and 19% for predicting no change", "least_change_taken_as_resolved": "7%"}, "dielectric constant κ": {"bar": "missed, with an error in a change of 37% (45% among films), against a bar of 15% and 90% for predicting no change", "least_change_taken_as_resolved": "45%"}, "Tauc gap": {"bar": "missed, with an error in a change of 23%, against a bar of 9% and 39% for predicting no change", "least_change_taken_as_resolved": "26%"}, "mean bond length": {"bar": "missed, with an error in a change of 2.7% among films, against a bar of 2% and 22% for predicting no change", "least_change_taken_as_resolved": "4%"}, "mean coordination number": {"bar": "missed, with an error in a change of 13% (15% among films), against a bar of 10% and 69% for predicting no change", "least_change_taken_as_resolved": "17%"}}}, "density_g_per_cm3": {"mean": 2.37, "standard_error": 0.038, "cells": 6}, "youngs_modulus_gpa": {"mean": 67.813, "standard_error": 2.646, "cells": 6}, "refractive_index": {"mean": 1.495, "standard_error": 0.012, "cells": 4}, "static_dielectric_constant": {"mean": 4.18, "standard_error": 0.149, "cells": 4}, "tauc_gap_ev": {"mean": 7.885, "standard_error": 0.068, "cells": 4}, "mean_coordination": {"mean": 4.016, "standard_error": 0.007, "cells": 6}, "mean_bond_length_angstrom": {"mean": 1.606, "standard_error": 0.002, "cells": 6}, "formation_energy_ev_per_atom": {"mean": -2.806, "standard_error": 0.009, "cells": 6}, "reuss_lower_bound_on_youngs_modulus_gpa": 58.701, "neighbours": {"O": {"P": {"number": 0.396, "median_distance_angstrom": 1.557}, "Si": {"number": 1.512, "median_distance_angstrom": 1.619}}, "P": {"O": {"number": 4.0, "median_distance_angstrom": 1.557}}, "Si": {"O": {"number": 4.02, "median_distance_angstrom": 1.619}}}, "spectrum": {"note": "Near and below the gap it includes the defect states that so fast a quench leaves.", "photon_energy_ev": [6.9, 7.4, 7.9, 8.4, 8.9, 9.4, 9.9, 10.4, 10.9], "epsilon_2": [0.007, 0.022, 0.056, 0.105, 0.206, 0.436, 0.806, 1.179, 1.635]}, "notes_on_the_results": {"remarks": ["HSE06's highest filled and lowest empty levels at Γ, which may be a defect's, lie 5.22, 6.36, 6.42, 5.75 eV apart in the cells. It puts the six levels on each side of the gap 1.14 eV further apart, on average, than r²SCAN does.", "Tauc's line is fitted to the cells' mean r²SCAN spectrum of independent electrons, raised by that much, where α is 30,000 to 200,000 cm⁻¹. α first reaches 10,000 cm⁻¹ at 7.70 eV and 100,000 cm⁻¹ at 9.35 eV.", "The cells' own indices are 1.509, 1.464, 1.519, 1.486, and those cells' mean density is 2.380 g/cm³."]}, "run_times": ["melt and quench on the learned potential PET-MAD-S 1.6, 6 runs (96 to 103 atoms): 3,487 to 7,822 s each on 4 vCPUs (AMD EPYC, Intel Xeon).", "r²SCAN+rVV10 relaxation in VASP, 6 runs (96 to 103 atoms): 222 to 400 s each on 16 vCPUs (AMD EPYC, Intel Xeon).", "r²SCAN response to a field in VASP, 4 runs (96 to 103 atoms): 679 to 1,513 s each on 16 vCPUs (AMD EPYC, Intel Xeon).", "r²SCAN+rVV10 force constants in VASP, 4 runs (96 to 103 atoms): 405 to 556 s each on 16 vCPUs (AMD EPYC, Intel Xeon).", "r²SCAN+rVV10 elastic constants in VASP, 6 runs (96 to 103 atoms): 560 to 1,078 s each on 16 vCPUs (AMD EPYC, Intel Xeon).", "HSE06 levels in VASP, 4 runs (96 to 103 atoms): 90 to 153 s each on 16 vCPUs (AMD EPYC).", "r²SCAN optical spectrum in VASP, 4 runs (96 to 103 atoms): 426 to 744 s each on 16 vCPUs (AMD EPYC, Intel Xeon).", "r²SCAN response to a field in VASP (again, by damped steps, as the Born charges had missed their sum rule), 2 runs (99 to 103 atoms): 1,338 to 1,549 s each on 16 vCPUs (AMD EPYC, Intel Xeon)."]}